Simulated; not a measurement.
{"formula": "CaLaFeCrO6", "space_group": "Pc", "property": "band gap", "method": {"name": "HSE06, without phonons or spin–orbit coupling", "program": "dft", "known_error": "In our tests on 44 magnetic insulators of 3d metals, HSE06 missed the measured gap, mostly an edge of absorption, by 0.7 eV on average, and was usually too wide."}, "notes": ["Whether the gap is direct is judged in the zone of the magnetic cell, which is twice as large as the crystal's primitive cell and folds its bands.", "The remaining notes are on the crystal's structure and ground state.", "r²SCAN+U can choose the wrong magnetic order, or give one to a crystal that really has none."], "values": {"band_gap_eV": 2.17, "gap_type": "direct", "least_direct_gap_eV": 2.17, "sizes_of_the_largest_moments_within_atomic_spheres_μB": {"Fe": 3.98, "Cr": 1.67}}, "structure": {"cell": {"a": 5.451, "b": 5.467, "c": 9.368, "beta": 125.39}, "sites": [["Ca", "2a", 0, 0.2116, 0], ["La", "2a", 0.4827, 0.276, 0.4988], ["Fe", "2a", 0.2385, 0.252, 0.7492], ["Cr", "2a", 0.739, 0.249, 0.2488], ["O", "2a", 0.0549, 0.0301, 0.2865], ["O", "2a", 0.4151, 0.4623, 0.2087], ["O", "2a", 0.4957, 0.0224, 0.7173], ["O", "2a", 0.575, 0.2616, 0.0086], ["O", "2a", 0.9188, 0.2358, 0.4933], ["O", "2a", 0.9873, 0.4737, 0.7909]], "relaxed_in": "r²SCAN+U (U = 2.5 eV on Fe and 1 eV on Cr)", "starting_structure": "a calculated one from the Materials Project"}, "ground_state": {"method": "r²SCAN+U", "program": "dft", "energy_above_hull_meV_per_atom": 30, "band_gap_eV": 0.92, "magnetic_order": "antiferromagnetic"}, "run_times": {"this_property": ["HSE06 single point with band energies (40 atoms, 16 k-points, bands at 5 k-points, spin-polarised): 5.3 min on 16 vCPUs (AMD EPYC)."]}}